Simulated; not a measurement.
{"formula": "TaN", "space_group": "P-62m", "property": "surface energy and work function", "of": {"face": "(1 0 -1 0)", "terminations": ["Ta, with N at 0.27 Å beneath it as cut", "TaN, with Ta at 1.50 Å beneath it as cut"]}, "method": {"name": "r²SCAN on a slab", "program": "dft", "known_error": "In our r²SCAN tests, work functions were 0.2 eV too low on average and up to 0.7 (37 faces of 16 crystals), and five elements' mean surface energies within 21% of measurement; compounds' are untested."}, "notes": ["The surface stress is rough: in our test on one face of a metal, it went from 0.8 to 1.9 N/m with the mesh and the thickness.", "The cut breaks 46.3 Ta–Ta (3.00 to 3.34 Å) and 19.8 Ta–N (2.04 to 2.16 Å) bonds per nm², for the two new faces together.", "The slab's two sides differ, so its energy and stress are their means, and any pair of numbers is in the order of the terminations.", "The slab is bare and stoichiometric. A learned potential (PET-OMat) chose its cut and starting positions, from which r²SCAN relaxed it, with its middle held. A reconstruction may have been missed, and no other thickness was tried.", "The values leave out spin–orbit coupling."], "structure": {"cell": {"a": 5.2, "c": 2.91}, "sites": [["Ta", "1a", 0, 0, 0], ["Ta", "2d", "1/3", "2/3", 0.5], ["N", "3f", 0.3925, 0, 0]], "relaxed_in": "r²SCAN", "starting_structure": "a measured one from the Crystallography Open Database", "slab": {"atoms": 18, "thickness_A": 13.5, "surface_cell": {"a": 2.91, "b": 5.2, "gamma": 90.0}}}, "values": {"mean_surface_energy_J_per_m2": 3.28, "work_function_eV": [4.55, 3.72], "mean_tensile_surface_stress_averaged_over_directions_N_per_m": 1.2, "outer_atoms_move_out_from_slab_middle_A": [{"Ta": -0.17}, {"N": -0.09, "Ta": -0.02}]}, "measured": ["Measured on TaN (phase not stated): work function 4.3 eV (film, approximate, gate metal)."], "ground_state": {"method": "r²SCAN", "program": "dft", "energy_above_hull_meV_per_atom": 0, "magnetic_order": "none"}, "notes_on_the_results": {"notes": ["Another cut of this face gives 3.3 J/m², as the mean of its two sides."]}, "run_times": {"this_property": ["The learned potential PET-OMat, first guess at the structure, which DFT may not use (6 atoms): 11 s on 4 vCPUs (AMD EPYC).", "The learned potential PET-OMat, screening and relaxations of candidate slabs, 3 runs (at most 112 atoms): from 31 s (1 face) to 3.0 min (11 faces) on 16 vCPUs (Intel Xeon), summing to 4.7 min.", "r²SCAN relaxation in a fixed cell, 4 runs (cell with vacuum): from 1.9 min (18 atoms, 91 k-points, 7 steps) to 6.2 min (36 atoms, 52 k-points, 5 steps) on 16 vCPUs (AMD EPYC), summing to 16 min.", "r²SCAN single point, 5 runs: from 25 s (18 atoms, 209 k-points, cell with vacuum) to 2.3 min (36 atoms, 114 k-points, cell with vacuum) on 16 vCPUs (AMD EPYC), summing to 4.5 min.", "r²SCAN single point, 3 runs (6 atoms): from 80 s (2,850 k-points) to 90 s (3,267 k-points) on 4 vCPUs (Intel Xeon), summing to 4.2 min.", "Together these used 7.0 vCPU-hours.", "These runs were for 4 cuts of its faces together."]}}